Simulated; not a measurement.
{"formula": "Tl3BS3", "space_group": "P2_1/m", "property": "electronic permittivity and Born charges", "method": {"name": "HSE06 perturbation theory, with the ions held, on the structure from r²SCAN", "program": "dft", "known_error": "In our tests of HSE06 on 19 crystals without moments, the electronic permittivity was typically 2% from the measured one, and at worst 35% too low."}, "notes": ["Those differ slightly, which adds to the error of any difference between the runs, and can by itself fail a check.", "The indices and the reflectance, at normal incidence, hold well below the gap and above the vibrations, and the polarisability is by Clausius and Mossotti's relation. A single permittivity is a mean over directions, and the single index and the reflectance follow from the mean electronic permittivity. The principal indices are listed lowest first, and the birefringence is their spread.", "Tensors have x along a and y in the plane of a and b, and a Born tensor is that of the atom at its site's listed position, with a row for each direction of the field. An element's sites are numbered in the structure's order.", "The structure's stability wasn't tested in HSE06.", "The values leave out spin–orbit coupling.", "The remaining notes are on the crystal's structure and ground state.", "The gap in r²SCAN is typically 20 to 30% too narrow, by our tests.", "With spin–orbit coupling a gap in r²SCAN is usually too narrow, so it needn't be nearer the real one than the gap without."], "values": {"electronic_permittivity": 6.84, "refractive_index": 2.61, "principal_refractive_indices": [2.437, 2.675, 2.723], "birefringence": 0.286, "reflectance_below_the_gap": 0.2, "electronic_polarisability_Å3_per_formula_unit": 28.7, "electronic_permittivity_tensor": [[6.77, 0, 0.56], [0, 7.41, 0], [0.56, 0, 6.32]], "born_charges_e": [{"site": "Tl1", "mean": 1.94, "tensor": [[2.12, 0, 0.19], [0, 1.86, 0], [0.4, 0, 1.84]]}, {"site": "Tl2", "mean": 1.98, "tensor": [[1.87, 0.02, 0.09], [-0.2, 2.03, -0.18], [-0.02, -0.1, 2.04]]}, {"site": "B", "mean": 1.42, "tensor": [[1.42, 0, 1.48], [0, 2.58, 0], [1.48, 0, 0.26]]}, {"site": "S1", "mean": -2.43, "tensor": [[-2.21, 0, -0.36], [0, -2.98, 0], [-0.4, 0, -2.1]]}, {"site": "S2", "mean": -2.45, "tensor": [[-2.53, -0.04, -0.75], [0.03, -2.76, -0.14], [-0.72, -0.04, -2.04]]}]}, "structure": {"cell": {"a": 5.581, "b": 9.807, "c": 6.716, "beta": 97.71}, "sites": [["Tl", "2e", 0.1675, 0.25, 0.0168], ["Tl", "4f", 0.2772, 0.5517, 0.6728], ["B", "2e", 0.6102, 0.25, 0.7393], ["S", "2e", 0.3252, 0.25, 0.5713], ["S", "4f", 0.2497, 0.5881, 0.178]], "relaxed_in": "r²SCAN", "starting_structure": "a measured one from the Crystallography Open Database"}, "ground_state": {"method": "r²SCAN", "program": "dft", "energy_above_hull_meV_per_atom": 0, "magnetic_order": "none"}, "notes_on_the_results": {"notes": ["The field's first k-mesh was too coarse, so HSE06's response is from a finer one."]}, "run_times": {"this_property": ["HSE06 single point (14 atoms, 16 k-points): 15 s on 16 vCPUs (AMD EPYC).", "HSE06 DFPT permittivity and Born charges with their ground state (14 atoms, 16 k-points): 10 min on 32 vCPUs (AMD EPYC).", "r²SCAN DFPT permittivity and Born charges with their ground state (14 atoms, 16 k-points): 53 s on 16 vCPUs (AMD EPYC).", "r²SCAN DFPT permittivity and Born charges with their ground state (14 atoms, 40 k-points, further k-points of its own for the field's response): 69 s on 16 vCPUs (AMD EPYC).", "HSE06 DFPT permittivity and Born charges with their ground state (14 atoms, 48 k-points, further k-points of its own for the field's response): 1.9 min on 32 vCPUs (AMD EPYC).", "Together these used 7.2 vCPU-hours."]}}